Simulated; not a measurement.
{"formula": "K3Fe2Se4", "space_group": "Pnma", "property": "altermagnetism and spin splitting", "method": {"name": "r²SCAN+rVV10", "program": "dft", "known_error": "Its classing of a given order agreed with a second analysis for all 137 antiferromagnets in our tests, so it is as sure as the calculated order and structure."}, "notes": ["The remaining notes are on the crystal's structure and ground state.", "Without a U, the gap in r²SCAN+rVV10 of a compound with moments on an open d shell can be several times too narrow.", "r²SCAN+rVV10 can choose the wrong magnetic order, or give one to a crystal that really has none."], "values": {"is_altermagnet": false, "largest_spin_moment_within_a_sphere_μB": 3.46, "best_other_order_less_best_altermagnet_meV_per_magnetic_atom": -3.4}, "structure": {"cell": {"a": 7.434, "b": 11.078, "c": 11.983}, "sites": [["K", "4c", 0.0848, 0.25, 0.2359], ["K", "8d", 0.0703, 0.0703, 0.8654], ["Fe", "8d", 0.0468, 0.1296, 0.5295], ["Se", "4c", 0.3037, 0.25, 0.4654], ["Se", "4c", 0.4025, 0.25, 0.8291], ["Se", "8d", 0.1573, 0.557, 0.6121]], "relaxed_in": "r²SCAN+rVV10", "starting_structure": "a measured one from the Crystallography Open Database"}, "ground_state": {"method": "r²SCAN+rVV10", "program": "dft", "energy_above_hull_meV_per_atom": 0, "magnetic_order": "antiferromagnetic"}, "notes_on_the_results": {"notes": ["In the calculated order, spins are parallel out to 2.67 Å, and opposed in all of the Fe–Fe pairs at 3.04 Å. The real crystal's pattern can be another.", "It isn't an altermagnet, since an inversion takes one spin's atoms to the other's, which makes the two spins' bands the same at every k-point. Of the orders that were searched, the best altermagnet lies 3.4 meV per Fe higher."]}}